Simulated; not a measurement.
{"formula": "Sb2TeS2", "space_group": "R3m", "property": "second-order optical susceptibility", "method": {"name": "r²SCAN perturbation theory to third order, for the electrons at low frequency with the ions held, on the structure from r²SCAN+rVV10", "program": "The DFT code, with our own scripts for the figures over directions", "known_error": "In our tests on CdTe, ZnGeP₂, GaAs and ZnO, whose gaps in r²SCAN are under 1.5 eV, the largest entries were 1.2, 1.2, 1.35 and 3.2 times those measured with infrared light (ZnO's by Zu et al., arXiv:2304.14532), and a smaller entry was far rougher."}, "notes": ["The response has local fields but no excitons, and keeps r²SCAN's own gap, which is about 0.9 eV on its k-mesh, though a mesh can miss the band edges.", "d is half of χ⁽²⁾, in Voigt's notation with x along a and z along c. Symmetry, and Kleinman's at low frequency, gives the entries that aren't listed, and all change sign in the inverted crystal.", "A powder's d is Kurtz and Perry's root mean square over orientations, which ignores phase matching. The largest d is a size, without its sign.", "If spin–orbit coupling, which this response leaves out, makes the real gap narrower than r²SCAN's is without it, the electrons' response is probably larger, and if it closes or inverts the gap these values don't hold.", "The remaining notes are on the crystal's structure and ground state.", "Without spin–orbit coupling, a narrow gap in r²SCAN+rVV10 of a compound of Sb, Te, Hg or Tl can be too wide as well as too narrow.", "With spin–orbit coupling a gap in r²SCAN+rVV10 is usually too narrow, so it needn't be nearer the real one than the gap without."], "structure": {"cell": {"a": 4.026, "c": 28.719}, "sites": [["Sb", "3a", 0, 0, 0], ["Sb", "3a", 0, 0, 0.2121], ["Te", "3a", 0, 0, 0.3958], ["S", "3a", 0, 0, 0.6048], ["S", "3a", 0, 0, 0.8312]], "relaxed_in": "r²SCAN+rVV10", "starting_structure": "a calculated one from the Alexandria database"}, "values": {"powder_d_pm_per_V": 619, "largest_d_with_pump_and_harmonic_polarised_alike_pm_per_V": 918, "light_polarised_for_that_d": "at θ = 73° from z and φ = −30° from x", "d_pm_per_V": {"d22": 785, "d31": 285, "d33": 117}, "refractive_indices_for_light_polarised": {"across c": 4.952, "along c": 3.561}, "miller_ratio_pm_per_V": 0.082}, "ground_state": {"method": "r²SCAN+rVV10", "program": "dft", "energy_above_hull_meV_per_atom": 44, "magnetic_order": "none"}, "notes_on_the_results": {"notes": ["Miller's ratio is the powder's d over the cube of the mean linear susceptibility. The run bounds its own numerical error at 0.40 pm/V in an entry of d."]}, "run_times": {"this_property": ["r²SCAN DFPT Raman tensors and χ⁽²⁾ with their ground state (5 atoms, 6×6×6 k-mesh, 19×19×19 k-mesh for the density and further k-points of its own for the field's response): 6.2 min on 16 vCPUs (AMD EPYC)."]}}